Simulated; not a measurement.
{"formula": "SrLa4Co2", "space_group": "P-1", "property": "relaxed structure and formation energy", "method": {"name": "r²SCAN", "program": "dft", "known_error": "On magnetic metals in our tests, it missed measured formation enthalpies by 0.08 eV per atom and volumes by 2% on average. Its competing phases and elements may have used any of our builds. Put on one zero, their energies agreed within 0.13 meV per atom in nine of ten, but about one magnetic run in fifty ended in another state."}, "notes": ["A learned potential took the relaxation's first steps, and DFT finished it. No distortion of lower symmetry was looked for, except any that an order of spins or orbitals brings, so the crystal may be unstable against one.", "The hull is built from a list of measured and predicted phases of these elements, in the same method. Most of those were relaxed by a learned potential and then loosely by DFT, which in a few left the potential's cell as it was.", "In our tests the cohesive energies of 22 transition metals missed by 0.4 eV per atom on average, and a compound carries its elements' errors in proportion.", "The states at the Fermi level are averaged over about 0.1 eV.", "A label such as La1 counts that element's sites, in the structure's order.", "Our list of phases has no other structure of this formula, so none was compared.", "r²SCAN puts the magnetic metals Cr, Fe and Co too low in energy beside many of their compounds, so one that has been made can seem unstable, most of all where that element is among its competing phases. In our tests, the formation energies of CoSb, Co₂P, Zr₂Co, HfCo₂, FeGe, FeSi and Cr₃Si lay about 0.1 to 0.2 eV per atom above measured ones, but those of Pt's alloys with Cr or Fe (CrPt₃, FePt, FePt₃ and Fe₃Pt) lay about as far below."], "caution": "Some of these results are doubtful; see the notes after them.", "values": {"formation_energy_eV_per_atom": 0.052, "energy_above_hull_meV_per_atom": 102, "cohesive_energy_eV_per_atom": 3.8, "band_gap_eV": 0.0, "states_at_fermi_level_per_eV_per_atom": 0.68, "unenhanced_sommerfeld_coefficient_mJ_per_K2_per_mol_of_atoms": 1.61, "density_g_per_cm3": 5.25, "volume_Å3_per_atom": 34.38, "magnetic_order": "antiferromagnetic", "kind_of_order_is_decided_in_this_method": true, "net_moment_μB_per_formula_unit": 0.0, "dimensions_of_bonding": 3, "is_polar": false, "nearest_neighbours_Å": {"La–Co": 2.51, "Sr–La": 3.9}, "neighbours": {"Sr": "10 La at 3.90 to 4.66 Å and 2 Sr at 4.06 Å [distorted cuboctahedron]", "La1": "4 Co (1 at 2.54 and 3 at 2.99 to 3.07 Å), 6 La at 3.45 to 3.84 Å and 1 Sr at 3.90 Å", "La2": "3 Co (1 at 2.51, 1 at 3.03 and 1 at 3.25 Å), 7 La at 3.59 to 4.11 Å and 4 Sr at 4.33 to 4.66 Å", "Co": "7 La (2 at 2.51 to 2.54 and 5 at 2.99 to 3.25 Å, the nearest two 159° apart) and 2 Co at 2.90 and 2.91 Å"}, "lowest_mixture_of_other_formulas": [{"formula": "La4Co", "space_group": "I4_1/amd", "share_of_atoms": 0.476, "formation_energy_eV_per_atom": -0.05, "structure_is_from": "Alexandria"}, {"formula": "LaCo", "space_group": "P6_3/mmc", "share_of_atoms": 0.381, "formation_energy_eV_per_atom": -0.07, "structure_is_from": "our own calculations"}, {"formula": "Sr", "share_of_atoms": 0.143}], "energy_above_that_mixture_meV_per_atom": 102}, "structure": {"cell": {"a": 4.064, "b": 5.891, "c": 10.314, "alpha": 79.35, "beta": 82.82, "gamma": 86.96}, "sites": [["Sr", "1a", 0, 0, 0], ["La", "2i", 0.1614, 0.1325, 0.6128], ["La", "2i", 0.4132, 0.4388, 0.2719], ["Co", "2i", 0.2259, 0.6458, 0.544]], "relaxed_in": "r²SCAN", "before_relaxation": {"source": "a calculated one from the Alexandria database", "space_group": "C2/m", "cell": {"a": 19.982, "b": 3.996, "c": 6.155, "beta": 100.27}, "sites": [["Sr", "2a", 0, 0, 0], ["La", "4i", 0.1427, 0, 0.5632], ["La", "4i", 0.3135, 0, 0.8882], ["Co", "4i", 0.2658, 0, 0.3444]]}}, "notes_on_the_results": {"notes": ["The crystal's relaxation began in space group C2/m with 7 atoms in the primitive cell, and didn't keep that symmetry.", "The formation energy is relative to fcc Sr (ferromagnetic in r²SCAN, unlike the real metal; the moments lower that metal by about 8 meV per Sr atom), double hcp La and ferromagnetic fcc Co (lower in r²SCAN than its usual form).", "DFT often gives a metal weak moments that the real one lacks, so this one's may not be real.", "Against the structure on which the magnetic orders were first compared, the lowest one's relaxation strains the crystal by up to 18.5% and shifts atoms by up to 0.91 Å."]}, "run_times": {"relaxation_and_ground_state": ["The learned potential PET-OMat, first guess at the structure, which DFT may not use (7 atoms): 9 s on 4 vCPUs (AMD EPYC).", "r²SCAN single point, 2 runs (7 atoms): 14 s (200 k-points, light settings) and 17 s (36 k-points, spin-polarised) on 4 vCPUs (AMD EPYC).", "r²SCAN single point, 38 runs (spin-polarised): from 15 s (14 atoms, 100 k-points, light settings) to 2.1 min (14 atoms, 192 k-points) on 16 vCPUs (AMD EPYC), summing to 21 min.", "r²SCAN relaxation, 14 runs (spin-polarised): from 48 s (7 atoms, 162 k-points, 6 steps) to 4.1 min (14 atoms, 90 k-points, 8 steps) on 16 vCPUs (AMD EPYC), summing to 27 min.", "r²SCAN single point with band energies (14 atoms, 192 k-points, bands at 244 k-points, spin-polarised): 4.7 min on 16 vCPUs (AMD EPYC).", "Together these used 14 vCPU-hours."]}}